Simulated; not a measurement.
{"series": "HfO2 with 1 Si on cation sites and 1 X on cation sites, in a cell of 32 formula units, stress-free", "what_changes": "the element X", "about": "These values are gathered from the members' own records, and the series may have further members that aren't given here. A pair of members is compared in the methods that have both. The methods disagree on it if two put it in opposite orders, each by more than any stated margin, and it's otherwise too close to tell if one is within that margin. Signs are counted likewise. A percentage is null where the mean size is within the margin. Agreement between methods doesn't show that they're right.", "quantities": [{"quantity": "the monoclinic (P2₁/c) phase's energy over the polar phase's, in meV per formula unit", "methods_and_checks": ["DFT, from structures that the learned potential PET-MAD proposed. Each semilocal functional has its own relaxations, and any other method is a single point on those of r²SCAN+rVV10. The nearest checks against measurements follow, for r²SCAN+rVV10. The tetragonal phase's energy over the monoclinic's at 0 K, against the heats of that change in hot HfO2 and ZrO2: 28% too high on 2 values (mark 30%); the change is 98% off. This missed our marks. Whether the dopants with which one lab found a high remanent polarisation (Y, La, Sr, Ba, Nd, Sm and Er) favour polar over monoclinic HfO2, at 6.25%, more than those with a low one (Al, Ga, In, Mg, Co and Ni): 42 of 42 pairs go the right way. This met our marks. The order within either group wasn't tested. Which way HfO2's phases move with more Y, Sr, Ba, Mg or Ce, against experiment: 5 of 6 go the right way. This met our marks. The wrong one is Mg's."], "members": [{"member": "Ce", "r²SCAN+rVV10": -35.8, "r²SCAN": -53.9, "PBEsol": -51.8, "LDA": -40.4, "HSE06": -64.6}, {"member": "Ti", "r²SCAN+rVV10": -44.6, "r²SCAN": -60.4, "PBEsol": -61.2, "LDA": -52.1, "HSE06": -69.0}, {"member": "Sn", "r²SCAN+rVV10": -39.6, "r²SCAN": -56.3, "PBEsol": -55.2, "LDA": -45.4, "HSE06": -65.8}], "agreement": {"margin": 2.0, "all methods": {"on_each_member's_sign": {"agree": 3, "disagree": 0}, "on_each_pair's_order": {"agree": 2, "disagree": 0, "too_close_to_tell": 1}}, "r²SCAN against r²SCAN+rVV10": {"on_each_member's_sign": {"agree": 3, "disagree": 0}, "on_each_pair's_order": {"agree": 3, "disagree": 0}, "mean_difference": -16.9, "mean_absolute_difference_as_percent_of_the_mean_size": 42.2, "mean_absolute_difference_in_changes_between_members_as_percent_of_their_mean_size": 26.1}, "PBEsol against r²SCAN+rVV10": {"on_each_member's_sign": {"agree": 3, "disagree": 0}, "on_each_pair's_order": {"agree": 3, "disagree": 0}, "mean_difference": -16.1, "mean_absolute_difference_as_percent_of_the_mean_size": 40.2, "mean_absolute_difference_in_changes_between_members_as_percent_of_their_mean_size": 11.4}, "LDA against r²SCAN+rVV10": {"on_each_member's_sign": {"agree": 3, "disagree": 0}, "on_each_pair's_order": {"agree": 3, "disagree": 0}, "mean_difference": -5.97, "mean_absolute_difference_as_percent_of_the_mean_size": 14.9, "mean_absolute_difference_in_changes_between_members_as_percent_of_their_mean_size": 33.0}, "HSE06 against r²SCAN+rVV10": {"on_each_member's_sign": {"agree": 3, "disagree": 0}, "on_each_pair's_order": {"agree": 2, "disagree": 0, "too_close_to_tell": 1}, "mean_difference": -26.5, "mean_absolute_difference_as_percent_of_the_mean_size": 66.2, "mean_absolute_difference_in_changes_between_members_as_percent_of_their_mean_size": 50.0}}}, {"quantity": "the tetragonal (P4₂/nmc) phase's energy over the polar phase's, in meV per formula unit", "methods_and_checks": ["DFT, from structures that the learned potential PET-MAD proposed. Each semilocal functional has its own relaxations, and any other method is a single point on those of r²SCAN+rVV10. The nearest checks against measurements follow, for r²SCAN+rVV10. The tetragonal phase's energy over the monoclinic's at 0 K, against the heats of that change in hot HfO2 and ZrO2: 28% too high on 2 values (mark 30%); the change is 98% off. This missed our marks. Whether the dopants with which one lab found a high remanent polarisation (Y, La, Sr, Ba, Nd, Sm and Er) favour polar over monoclinic HfO2, at 6.25%, more than those with a low one (Al, Ga, In, Mg, Co and Ni): 42 of 42 pairs go the right way. This met our marks. The order within either group wasn't tested. Which way HfO2's phases move with more Y, Sr, Ba, Mg or Ce, against experiment: 5 of 6 go the right way. This met our marks. The wrong one is Mg's."], "members": [{"member": "Ce", "note": "Its own record lists a doubt. The cell that is listed as tetragonal is so only on average. It has distorted with the cell's own period, and only 40% of the Hf and Zr that could have eight bonds keep them. An undistorted tetragonal phase would lie higher.", "r²SCAN+rVV10": 6.3, "r²SCAN": 4.4, "PBEsol": 7.9, "LDA": 6.5, "HSE06": 0.7}, {"member": "Ti", "note": "Its own record lists a doubt. The cell that is listed as tetragonal is so only on average. It has distorted with the cell's own period, and only 57% of the Hf and Zr that could have eight bonds keep them. An undistorted tetragonal phase would lie higher.", "r²SCAN+rVV10": 15.0, "r²SCAN": 15.3, "PBEsol": 17.4, "LDA": 15.3, "HSE06": 10.6}, {"member": "Sn", "note": "Its own record lists a doubt. The cell that is listed as tetragonal is so only on average. It has distorted with the cell's own period, and only 50% of the Hf and Zr that could have eight bonds keep them. An undistorted tetragonal phase would lie higher.", "r²SCAN+rVV10": 16.8, "r²SCAN": 16.0, "PBEsol": 18.0, "LDA": 16.1, "HSE06": 11.3}], "agreement": {"margin": 2.0, "all methods": {"on_each_member's_sign": {"agree": 2, "disagree": 0, "too_close_to_tell": 1}, "on_each_pair's_order": {"agree": 2, "disagree": 0, "too_close_to_tell": 1}}, "r²SCAN against r²SCAN+rVV10": {"on_each_member's_sign": {"agree": 3, "disagree": 0}, "on_each_pair's_order": {"agree": 2, "disagree": 0, "too_close_to_tell": 1}, "mean_difference": -0.8, "mean_absolute_difference_as_percent_of_the_mean_size": 7.9, "mean_absolute_difference_in_changes_between_members_as_percent_of_their_mean_size": 21.0}, "PBEsol against r²SCAN+rVV10": {"on_each_member's_sign": {"agree": 3, "disagree": 0}, "on_each_pair's_order": {"agree": 2, "disagree": 0, "too_close_to_tell": 1}, "mean_difference": 1.73, "mean_absolute_difference_as_percent_of_the_mean_size": 13.6, "mean_absolute_difference_in_changes_between_members_as_percent_of_their_mean_size": 11.4}, "LDA against r²SCAN+rVV10": {"on_each_member's_sign": {"agree": 3, "disagree": 0}, "on_each_pair's_order": {"agree": 2, "disagree": 0, "too_close_to_tell": 1}, "mean_difference": -0.0667, "mean_absolute_difference_as_percent_of_the_mean_size": 3.1, "mean_absolute_difference_in_changes_between_members_as_percent_of_their_mean_size": 9.5}, "HSE06 against r²SCAN+rVV10": {"on_each_member's_sign": {"agree": 2, "disagree": 0, "too_close_to_tell": 1}, "on_each_pair's_order": {"agree": 2, "disagree": 0, "too_close_to_tell": 1}, "mean_difference": -5.17, "mean_absolute_difference_as_percent_of_the_mean_size": 40.7, "mean_absolute_difference_in_changes_between_members_as_percent_of_their_mean_size": 11.4}}}, {"quantity": "the polar phase's gap, in eV", "methods_and_checks": ["DFT, from structures that the learned potential PET-MAD proposed. Each semilocal functional has its own relaxations, and any other method is a single point on those of r²SCAN+rVV10. The gap counts a defect's level. The nearest checks against measurements follow. The HSE06 gap, against a film of Hf0.5Zr0.5O2: 6% too high on 1 value (mark 10%). This met our marks."], "members": [{"member": "Ce", "r²SCAN+rVV10": 2.33, "r²SCAN": 2.3, "PBEsol": 2.04, "LDA": 2.1, "HSE06": 3.97}, {"member": "Ti", "r²SCAN+rVV10": 3.36, "r²SCAN": 3.4, "PBEsol": 2.95, "LDA": 2.93, "HSE06": 4.65}, {"member": "Sn", "r²SCAN+rVV10": 4.48, "r²SCAN": 4.54, "PBEsol": 3.75, "LDA": 3.78, "HSE06": 5.6}], "agreement": {"margin": 0.03, "all methods": {"on_each_member's_sign": {"agree": 3, "disagree": 0}, "on_each_pair's_order": {"agree": 3, "disagree": 0}}, "r²SCAN against r²SCAN+rVV10": {"on_each_member's_sign": {"agree": 3, "disagree": 0}, "on_each_pair's_order": {"agree": 3, "disagree": 0}, "mean_difference": 0.0233, "mean_absolute_difference_as_percent_of_the_mean_size": 1.3, "mean_absolute_difference_in_changes_between_members_as_percent_of_their_mean_size": 4.2}, "PBEsol against r²SCAN+rVV10": {"on_each_member's_sign": {"agree": 3, "disagree": 0}, "on_each_pair's_order": {"agree": 3, "disagree": 0}, "mean_difference": -0.477, "mean_absolute_difference_as_percent_of_the_mean_size": 14.1, "mean_absolute_difference_in_changes_between_members_as_percent_of_their_mean_size": 20.5}, "LDA against r²SCAN+rVV10": {"on_each_member's_sign": {"agree": 3, "disagree": 0}, "on_each_pair's_order": {"agree": 3, "disagree": 0}, "mean_difference": -0.453, "mean_absolute_difference_as_percent_of_the_mean_size": 13.4, "mean_absolute_difference_in_changes_between_members_as_percent_of_their_mean_size": 21.9}, "HSE06 against r²SCAN+rVV10": {"on_each_member's_sign": {"agree": 3, "disagree": 0}, "on_each_pair's_order": {"agree": 3, "disagree": 0}, "mean_difference": 1.35, "mean_absolute_difference_as_percent_of_the_mean_size": 39.8, "mean_absolute_difference_in_changes_between_members_as_percent_of_their_mean_size": 24.2}}}, {"quantity": "the barrier to uniform reversal by the tetragonal structure, in meV per formula unit", "methods_and_checks": ["DFT, from structures that the learned potential PET-MAD proposed. Each semilocal functional has its own relaxations, and any other method is a single point on those of r²SCAN+rVV10. A barrier is its top over the starting state, so it leaves out the larger climb from any lower structure on the way. Barriers have no measured values. The nearest checks against measurements follow, for r²SCAN+rVV10. The steepest slope of a uniform reversal's energy against its polarisation, on the route where it's least, against the coercive fields along c of (111) HfO2 films with Ce, Y or Zr: 7.7 times as large on 5 values (mark 50%). This missed our marks. Films switch by nuclei and moving walls."], "members": [{"member": "Ce", "r²SCAN+rVV10": 38.9, "r²SCAN": 34.3, "PBEsol": 41.1, "LDA": 44.4, "HSE06": 32.1}, {"member": "Ti", "r²SCAN+rVV10": 49.1, "r²SCAN": 45.7, "PBEsol": 49.8, "LDA": 53.6, "HSE06": 43.2}, {"member": "Sn", "r²SCAN+rVV10": 46.5, "r²SCAN": 42.5, "PBEsol": 48.0, "LDA": 52.9, "HSE06": 40.0}], "agreement": {"margin": 2.0, "all methods": {"on_each_member's_sign": {"agree": 3, "disagree": 0}, "on_each_pair's_order": {"agree": 2, "disagree": 0, "too_close_to_tell": 1}}, "r²SCAN against r²SCAN+rVV10": {"on_each_member's_sign": {"agree": 3, "disagree": 0}, "on_each_pair's_order": {"agree": 3, "disagree": 0}, "mean_difference": -4.0, "mean_absolute_difference_as_percent_of_the_mean_size": 8.9, "mean_absolute_difference_in_changes_between_members_as_percent_of_their_mean_size": 11.8}, "PBEsol against r²SCAN+rVV10": {"on_each_member's_sign": {"agree": 3, "disagree": 0}, "on_each_pair's_order": {"agree": 2, "disagree": 0, "too_close_to_tell": 1}, "mean_difference": 1.47, "mean_absolute_difference_as_percent_of_the_mean_size": 3.3, "mean_absolute_difference_in_changes_between_members_as_percent_of_their_mean_size": 14.7}, "LDA against r²SCAN+rVV10": {"on_each_member's_sign": {"agree": 3, "disagree": 0}, "on_each_pair's_order": {"agree": 2, "disagree": 0, "too_close_to_tell": 1}, "mean_difference": 5.47, "mean_absolute_difference_as_percent_of_the_mean_size": 12.2, "mean_absolute_difference_in_changes_between_members_as_percent_of_their_mean_size": 18.6}, "HSE06 against r²SCAN+rVV10": {"on_each_member's_sign": {"agree": 3, "disagree": 0}, "on_each_pair's_order": {"agree": 3, "disagree": 0}, "mean_difference": -6.4, "mean_absolute_difference_as_percent_of_the_mean_size": 14.3, "mean_absolute_difference_in_changes_between_members_as_percent_of_their_mean_size": 8.8}}}, {"quantity": "the barrier to uniform reversal across the cation planes, in meV per formula unit", "methods_and_checks": ["DFT, from structures that the learned potential PET-MAD proposed. Each semilocal functional has its own relaxations, and any other method is a single point on those of r²SCAN+rVV10. A barrier is its top over the starting state, so it leaves out the larger climb from any lower structure on the way. Barriers have no measured values. The nearest checks against measurements follow, for r²SCAN+rVV10. The steepest slope of a uniform reversal's energy against its polarisation, on the route where it's least, against the coercive fields along c of (111) HfO2 films with Ce, Y or Zr: 7.7 times as large on 5 values (mark 50%). This missed our marks. Films switch by nuclei and moving walls."], "members": [{"member": "Ce", "r²SCAN+rVV10": 172.7, "r²SCAN": 184.0, "PBEsol": 171.3, "LDA": 164.7, "HSE06": 200.6}, {"member": "Ti", "r²SCAN+rVV10": 174.6, "r²SCAN": 187.6, "PBEsol": 168.4, "LDA": 158.0, "HSE06": 204.0}, {"member": "Sn", "r²SCAN+rVV10": 179.9, "r²SCAN": 192.9, "PBEsol": 176.0, "LDA": 168.8, "HSE06": 209.0}], "agreement": {"margin": 2.0, "all methods": {"on_each_member's_sign": {"agree": 3, "disagree": 0}, "on_each_pair's_order": {"agree": 2, "disagree": 1}}, "r²SCAN against r²SCAN+rVV10": {"on_each_member's_sign": {"agree": 3, "disagree": 0}, "on_each_pair's_order": {"agree": 2, "disagree": 0, "too_close_to_tell": 1}, "mean_difference": 12.4, "mean_absolute_difference_as_percent_of_the_mean_size": 7.1, "mean_absolute_difference_in_changes_between_members_as_percent_of_their_mean_size": 23.6}, "PBEsol against r²SCAN+rVV10": {"on_each_member's_sign": {"agree": 3, "disagree": 0}, "on_each_pair's_order": {"agree": 2, "disagree": 0, "too_close_to_tell": 1}, "mean_difference": -3.83, "mean_absolute_difference_as_percent_of_the_mean_size": 2.2, "mean_absolute_difference_in_changes_between_members_as_percent_of_their_mean_size": 66.7}, "LDA against r²SCAN+rVV10": {"on_each_member's_sign": {"agree": 3, "disagree": 0}, "on_each_pair's_order": {"agree": 2, "disagree": 0, "too_close_to_tell": 1}, "mean_difference": -11.9, "mean_absolute_difference_as_percent_of_the_mean_size": 6.8, "mean_absolute_difference_in_changes_between_members_as_percent_of_their_mean_size": 119.4}, "HSE06 against r²SCAN+rVV10": {"on_each_member's_sign": {"agree": 3, "disagree": 0}, "on_each_pair's_order": {"agree": 2, "disagree": 0, "too_close_to_tell": 1}, "mean_difference": 28.8, "mean_absolute_difference_as_percent_of_the_mean_size": 16.4, "mean_absolute_difference_in_changes_between_members_as_percent_of_their_mean_size": 20.8}}}, {"quantity": "the barrier on the lowest free path found, in meV per formula unit", "methods_and_checks": ["DFT, from structures that the learned potential PET-MAD proposed. Each semilocal functional has its own relaxations, and any other method is a single point on those of r²SCAN+rVV10. A barrier is its top over the starting state, so it leaves out the larger climb from any lower structure on the way. On a free path the rows of atoms needn't reverse in step, so its barrier depends on the cell's size. The main method is r²SCAN+rVV10. The other methods have only the saddle that is highest in the main one. Barriers have no measured values. The nearest checks against measurements follow, for r²SCAN+rVV10. The steepest slope of a uniform reversal's energy against its polarisation, on the route where it's least, against the coercive fields along c of (111) HfO2 films with Ce, Y or Zr: 7.7 times as large on 5 values (mark 50%). This missed our marks. Films switch by nuclei and moving walls."], "members": [{"member": "Ce", "note": "Its own record lists a doubt. The free path's top lies at 0.45 eV a cell in PET-MAD and 0.83 in r²SCAN+rVV10, where an atom has moved 0.23 Å from the path. So the search is a poor guide here, and it wasn't tested that this saddle still joins the two states.", "r²SCAN+rVV10": 25.8, "r²SCAN": 22.7, "PBEsol": 28.3, "LDA": 29.1, "HSE06": 19.8}, {"member": "Ti", "r²SCAN+rVV10": 33.4, "r²SCAN": 30.1, "PBEsol": 35.0, "LDA": 38.4}, {"member": "Sn", "r²SCAN+rVV10": 35.4, "PBEsol": 36.9, "LDA": 37.8}]}, {"quantity": "the polarisation that reverses by the tetragonal structure, in μC/cm²", "methods_and_checks": ["DFT, from structures that the learned potential PET-MAD proposed. Each semilocal functional has its own relaxations, and any other method is a single point on those of r²SCAN+rVV10. The nearest checks against measurements follow, for r²SCAN+rVV10. The polarisation by the tetragonal route, against spontaneous ones inferred from Y-doped HfO2 films: 12% off on 3 values (mark 20%). This met our marks. That polarisation, against √3 times the remanent one of (111) HfO2 films with Ce, Y or Zr: 2.1 times as large on 5 values (mark 20%); the changes are 46% off; 2 of 2 go the right way. This missed our marks. A remanent value counts only the part of a film that is polar and switches."], "members": [{"member": "Ce", "r²SCAN+rVV10": 48.8, "r²SCAN": 46.6, "PBEsol": 49.1, "LDA": 51.6}, {"member": "Ti", "r²SCAN+rVV10": 49.5, "r²SCAN": 46.8, "PBEsol": 50.1, "LDA": 53.1}, {"member": "Sn", "r²SCAN+rVV10": 48.9, "r²SCAN": 46.4, "PBEsol": 49.5, "LDA": 52.3}], "agreement": {"margin": 0.3, "all methods": {"on_each_member's_sign": {"agree": 3, "disagree": 0}, "on_each_pair's_order": {"agree": 1, "disagree": 0, "too_close_to_tell": 2}}, "r²SCAN against r²SCAN+rVV10": {"on_each_member's_sign": {"agree": 3, "disagree": 0}, "on_each_pair's_order": {"agree": 1, "disagree": 0, "too_close_to_tell": 2}, "mean_difference": -2.47, "mean_absolute_difference_as_percent_of_the_mean_size": 5.0, "mean_absolute_difference_in_changes_between_members_as_percent_of_their_mean_size": 71.4}, "PBEsol against r²SCAN+rVV10": {"on_each_member's_sign": {"agree": 3, "disagree": 0}, "on_each_pair's_order": {"agree": 2, "disagree": 0, "too_close_to_tell": 1}, "mean_difference": 0.5, "mean_absolute_difference_as_percent_of_the_mean_size": 1.0, "mean_absolute_difference_in_changes_between_members_as_percent_of_their_mean_size": 42.9}, "LDA against r²SCAN+rVV10": {"on_each_member's_sign": {"agree": 3, "disagree": 0}, "on_each_pair's_order": {"agree": 2, "disagree": 0, "too_close_to_tell": 1}, "mean_difference": 3.27, "mean_absolute_difference_as_percent_of_the_mean_size": 6.7, "mean_absolute_difference_in_changes_between_members_as_percent_of_their_mean_size": 114.3}}}, {"quantity": "the polarisation that reverses across the cation planes, in μC/cm²", "methods_and_checks": ["DFT, from structures that the learned potential PET-MAD proposed. Each semilocal functional has its own relaxations, and any other method is a single point on those of r²SCAN+rVV10. The nearest checks against measurements follow, for r²SCAN+rVV10. The polarisation by the tetragonal route, against spontaneous ones inferred from Y-doped HfO2 films: 12% off on 3 values (mark 20%). This met our marks. That polarisation, against √3 times the remanent one of (111) HfO2 films with Ce, Y or Zr: 2.1 times as large on 5 values (mark 20%); the changes are 46% off; 2 of 2 go the right way. This missed our marks. A remanent value counts only the part of a film that is polar and switches."], "members": [{"member": "Ce", "r²SCAN+rVV10": 73.9, "r²SCAN": 75.5, "PBEsol": 73.5, "LDA": 72.8}, {"member": "Ti", "r²SCAN+rVV10": 74.3, "r²SCAN": 76.5, "PBEsol": 73.8, "LDA": 72.6}, {"member": "Sn", "r²SCAN+rVV10": 74.4, "r²SCAN": 76.6, "PBEsol": 74.0, "LDA": 73.0}], "agreement": {"margin": 0.3, "all methods": {"on_each_member's_sign": {"agree": 3, "disagree": 0}, "on_each_pair's_order": {"agree": 0, "disagree": 0, "too_close_to_tell": 3}}, "r²SCAN against r²SCAN+rVV10": {"on_each_member's_sign": {"agree": 3, "disagree": 0}, "on_each_pair's_order": {"agree": 2, "disagree": 0, "too_close_to_tell": 1}, "mean_difference": 2.0, "mean_absolute_difference_as_percent_of_the_mean_size": 2.7, "mean_absolute_difference_in_changes_between_members_as_percent_of_their_mean_size": 120.0}, "PBEsol against r²SCAN+rVV10": {"on_each_member's_sign": {"agree": 3, "disagree": 0}, "on_each_pair's_order": {"agree": 1, "disagree": 0, "too_close_to_tell": 2}, "mean_difference": -0.433, "mean_absolute_difference_as_percent_of_the_mean_size": 0.6, "mean_absolute_difference_in_changes_between_members_as_percent_of_their_mean_size": 20.0}, "LDA against r²SCAN+rVV10": {"on_each_member's_sign": {"agree": 3, "disagree": 0}, "on_each_pair's_order": {"agree": 0, "disagree": 0, "too_close_to_tell": 3}, "mean_difference": -1.4, "mean_absolute_difference_as_percent_of_the_mean_size": 1.9, "mean_absolute_difference_in_changes_between_members_as_percent_of_their_mean_size": 120.0}}}]}